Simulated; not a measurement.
{"series": "Core levels after adsorption of SiMe2(NMe2)2 on Ru(0001)", "what_changes": "how the surface is ended", "about": "These values are gathered from the members' own records, and the series may have further members that aren't given here. A pair of members is compared in the methods that have both. The methods disagree on it if two put it in opposite orders, each by more than any stated margin, and it's otherwise too close to tell if one is within that margin. Signs are counted likewise. A percentage is null where the mean size is within the margin. Agreement between methods doesn't show that they're right.", "quantities": [{"quantity": "Si 2p3/2 binding energy from the Fermi level, in eV", "methods_and_checks": ["Plane-wave PAW DFT in VASP 6.6.1, as the difference of total energies with and without a core hole, corrected on a surface for the hole's periodic images. Each functional takes the same structure, which r²SCAN+rVV10 in our DFT code relaxed, mostly from a learned potential's proposal. Each element's binding energies are tied to one measured line, so the functionals' agreement on their size shows little, and it's their changes between members that test them. The runs have a frozen core, and on our test molecules r²SCAN's 2p shifts of Al, Si, P and S were on average 6 to 7% larger than all-electron PySCF's, by up to 0.6 eV, and some metals' were off by as large a share or more. A small shift whose initial- and final-state parts nearly cancel can be off by a larger one. A member with unlike atoms of an element gives the sort that its note names. Unless the quantity names an element, that atom can be of another element from one member to the next, as the one that binds comes first. Outside metals each face has its own zero, its vacuum level, so a change of binding energy between faces includes that of their potentials, and spectra wouldn't show it as it stands. Members can differ in their site and coverage, and their own records have the known errors."], "members": [{"member": "bare Ru(0001)", "note": "2p3/2 of Si in SiMe2(NMe2)2, bonded to 2 N and 2 C; its own record has a doubt; its sort is unchecked against measurements. With a hole in every cell the work function is under 2 eV, so the species probably draws too many electrons.", "r²SCAN": 101.96, "RPBE": 101.87, "PBEsol": 101.78}, {"member": "Ru(0001), with a full layer of H in fcc hollows", "note": "2p3/2 of Si in SiMe2(NMe2)2 (which has no bond to the surface), bonded to 2 N and 2 C; its own record has a doubt; its sort is unchecked against measurements. With a hole in every cell the work function is under 2 eV, so the species probably draws too many electrons.", "r²SCAN": 100.69, "RPBE": 100.71, "PBEsol": 100.66}, {"member": "Ru(0001), with a quarter layer of O in hcp hollows (2×2)", "note": "2p3/2 of Si in SiMe2(NMe2)2, bonded to 2 N and 2 C; its own record has a doubt; its sort is unchecked against measurements. With a hole in every cell the work function is under 2 eV, so the species probably draws too many electrons.", "r²SCAN": 101.06, "RPBE": 101.08, "PBEsol": 100.98}], "agreement": {"margin": 0.1, "all methods": {"on_each_member's_sign": {"agree": 3, "disagree": 0}, "on_each_pair's_order": {"agree": 3, "disagree": 0}}, "RPBE against r²SCAN": {"on_each_member's_sign": {"agree": 3, "disagree": 0}, "on_each_pair's_order": {"agree": 3, "disagree": 0}, "mean_difference": -0.0167, "mean_absolute_difference_as_percent_of_the_mean_size": 0.0, "mean_absolute_difference_in_changes_between_members_as_percent_of_their_mean_size": 8.7}, "PBEsol against r²SCAN": {"on_each_member's_sign": {"agree": 3, "disagree": 0}, "on_each_pair's_order": {"agree": 3, "disagree": 0}, "mean_difference": -0.0967, "mean_absolute_difference_as_percent_of_the_mean_size": 0.1, "mean_absolute_difference_in_changes_between_members_as_percent_of_their_mean_size": 11.8}}}, {"quantity": "shift from free SiMe2(NMe2)2's Si bonded to 2 N and 2 C, in eV", "methods_and_checks": ["Plane-wave PAW DFT in VASP 6.6.1, as the difference of total energies with and without a core hole, corrected on a surface for the hole's periodic images. Each functional takes the same structure, which r²SCAN+rVV10 in our DFT code relaxed, mostly from a learned potential's proposal. Each element's binding energies are tied to one measured line, so the functionals' agreement on their size shows little, and it's their changes between members that test them. The runs have a frozen core, and on our test molecules r²SCAN's 2p shifts of Al, Si, P and S were on average 6 to 7% larger than all-electron PySCF's, by up to 0.6 eV, and some metals' were off by as large a share or more. A small shift whose initial- and final-state parts nearly cancel can be off by a larger one. A member with unlike atoms of an element gives the sort that its note names. Unless the quantity names an element, that atom can be of another element from one member to the next, as the one that binds comes first. Outside metals each face has its own zero, its vacuum level, so a change of binding energy between faces includes that of their potentials, and spectra wouldn't show it as it stands. Members can differ in their site and coverage, and their own records have the known errors."], "members": [{"member": "bare Ru(0001)", "note": "2p3/2 of Si in SiMe2(NMe2)2, bonded to 2 N and 2 C; counted from free SiMe2(NMe2)2's Si bonded to 2 N and 2 C; its own record has a doubt; its sort is unchecked against measurements. With a hole in every cell the work function is under 2 eV, so the species probably draws too many electrons.", "r²SCAN": 1.07, "RPBE": 0.88, "PBEsol": 1.05}, {"member": "Ru(0001), with a full layer of H in fcc hollows", "note": "2p3/2 of Si in SiMe2(NMe2)2 (which has no bond to the surface), bonded to 2 N and 2 C; counted from free SiMe2(NMe2)2's Si bonded to 2 N and 2 C; its own record has a doubt; its sort is unchecked against measurements. With a hole in every cell the work function is under 2 eV, so the species probably draws too many electrons.", "r²SCAN": -0.25, "RPBE": -0.31, "PBEsol": -0.22}, {"member": "Ru(0001), with a quarter layer of O in hcp hollows (2×2)", "note": "2p3/2 of Si in SiMe2(NMe2)2, bonded to 2 N and 2 C; counted from free SiMe2(NMe2)2's Si bonded to 2 N and 2 C; its own record has a doubt; its sort is unchecked against measurements. With a hole in every cell the work function is under 2 eV, so the species probably draws too many electrons.", "r²SCAN": 0.33, "RPBE": 0.24, "PBEsol": 0.38}], "agreement": {"margin": 0.1, "all methods": {"on_each_member's_sign": {"agree": 3, "disagree": 0}, "on_each_pair's_order": {"agree": 3, "disagree": 0}}, "RPBE against r²SCAN": {"on_each_member's_sign": {"agree": 3, "disagree": 0}, "on_each_pair's_order": {"agree": 3, "disagree": 0}, "mean_difference": -0.113, "mean_absolute_difference_as_percent_of_the_mean_size": 20.6, "mean_absolute_difference_in_changes_between_members_as_percent_of_their_mean_size": 9.8}, "PBEsol against r²SCAN": {"on_each_member's_sign": {"agree": 3, "disagree": 0}, "on_each_pair's_order": {"agree": 3, "disagree": 0}, "mean_difference": 0.02, "mean_absolute_difference_as_percent_of_the_mean_size": 6.1, "mean_absolute_difference_in_changes_between_members_as_percent_of_their_mean_size": 5.3}}}, {"quantity": "N 1s binding energy from the Fermi level, in eV", "methods_and_checks": ["Plane-wave PAW DFT in VASP 6.6.1, as the difference of total energies with and without a core hole, corrected on a surface for the hole's periodic images. Each functional takes the same structure, which r²SCAN+rVV10 in our DFT code relaxed, mostly from a learned potential's proposal. Each element's binding energies are tied to one measured line, so the functionals' agreement on their size shows little, and it's their changes between members that test them. The runs have a frozen core, and on our test molecules r²SCAN's 2p shifts of Al, Si, P and S were on average 6 to 7% larger than all-electron PySCF's, by up to 0.6 eV, and some metals' were off by as large a share or more. A small shift whose initial- and final-state parts nearly cancel can be off by a larger one. A member with unlike atoms of an element gives the sort that its note names. Unless the quantity names an element, that atom can be of another element from one member to the next, as the one that binds comes first. Outside metals each face has its own zero, its vacuum level, so a change of binding energy between faces includes that of their potentials, and spectra wouldn't show it as it stands. Members can differ in their site and coverage, and their own records have the known errors."], "members": [{"member": "bare Ru(0001)", "note": "1s of N in SiMe2(NMe2)2, bonded to 2 C and Si, and to Ru of the surface; its sort is unchecked against measurements", "r²SCAN": 399.73, "RPBE": 399.71, "PBEsol": 399.78}, {"member": "Ru(0001), with a full layer of H in fcc hollows", "note": "1s of N in SiMe2(NMe2)2 (which has no bond to the surface), bonded to 2 C and Si; its own record has a doubt; its sort is unchecked against measurements. With a hole in every cell the work function is under 2 eV, so the species probably draws too many electrons.", "r²SCAN": 398.12, "RPBE": 398.18, "PBEsol": 398.28}, {"member": "Ru(0001), with a quarter layer of O in hcp hollows (2×2)", "note": "1s of N in SiMe2(NMe2)2, bonded to 2 C and Si; its sort is unchecked against measurements", "r²SCAN": 398.41, "RPBE": 398.45, "PBEsol": 398.52}], "agreement": {"margin": 0.1, "all methods": {"on_each_member's_sign": {"agree": 3, "disagree": 0}, "on_each_pair's_order": {"agree": 3, "disagree": 0}}, "RPBE against r²SCAN": {"on_each_member's_sign": {"agree": 3, "disagree": 0}, "on_each_pair's_order": {"agree": 3, "disagree": 0}, "mean_difference": 0.0267, "mean_absolute_difference_as_percent_of_the_mean_size": 0.0, "mean_absolute_difference_in_changes_between_members_as_percent_of_their_mean_size": 5.0}, "PBEsol against r²SCAN": {"on_each_member's_sign": {"agree": 3, "disagree": 0}, "on_each_pair's_order": {"agree": 3, "disagree": 0}, "mean_difference": 0.107, "mean_absolute_difference_as_percent_of_the_mean_size": 0.0, "mean_absolute_difference_in_changes_between_members_as_percent_of_their_mean_size": 6.8}}}, {"quantity": "shift from free SiMe2(NMe2)2's N bonded to 2 C and Si, in eV", "methods_and_checks": ["Plane-wave PAW DFT in VASP 6.6.1, as the difference of total energies with and without a core hole, corrected on a surface for the hole's periodic images. Each functional takes the same structure, which r²SCAN+rVV10 in our DFT code relaxed, mostly from a learned potential's proposal. Each element's binding energies are tied to one measured line, so the functionals' agreement on their size shows little, and it's their changes between members that test them. The runs have a frozen core, and on our test molecules r²SCAN's 2p shifts of Al, Si, P and S were on average 6 to 7% larger than all-electron PySCF's, by up to 0.6 eV, and some metals' were off by as large a share or more. A small shift whose initial- and final-state parts nearly cancel can be off by a larger one. A member with unlike atoms of an element gives the sort that its note names. Unless the quantity names an element, that atom can be of another element from one member to the next, as the one that binds comes first. Outside metals each face has its own zero, its vacuum level, so a change of binding energy between faces includes that of their potentials, and spectra wouldn't show it as it stands. Members can differ in their site and coverage, and their own records have the known errors."], "members": [{"member": "bare Ru(0001)", "note": "1s of N in SiMe2(NMe2)2, bonded to 2 C and Si, and to Ru of the surface; counted from free SiMe2(NMe2)2's N bonded to 2 C and Si; its sort is unchecked against measurements", "r²SCAN": 1.13, "RPBE": 0.97, "PBEsol": 1.14}, {"member": "Ru(0001), with a full layer of H in fcc hollows", "note": "1s of N in SiMe2(NMe2)2 (which has no bond to the surface), bonded to 2 C and Si; counted from free SiMe2(NMe2)2's N bonded to 2 C and Si; its own record has a doubt; its sort is unchecked against measurements. With a hole in every cell the work function is under 2 eV, so the species probably draws too many electrons.", "r²SCAN": -0.53, "RPBE": -0.58, "PBEsol": -0.5}, {"member": "Ru(0001), with a quarter layer of O in hcp hollows (2×2)", "note": "1s of N in SiMe2(NMe2)2, bonded to 2 C and Si; counted from free SiMe2(NMe2)2's N bonded to 2 C and Si; its sort is unchecked against measurements", "r²SCAN": -0.03, "RPBE": -0.13, "PBEsol": 0.01}], "agreement": {"margin": 0.1, "all methods": {"on_each_member's_sign": {"agree": 2, "disagree": 0, "too_close_to_tell": 1}, "on_each_pair's_order": {"agree": 3, "disagree": 0}}, "RPBE against r²SCAN": {"on_each_member's_sign": {"agree": 2, "disagree": 0, "too_close_to_tell": 1}, "on_each_pair's_order": {"agree": 3, "disagree": 0}, "mean_difference": -0.103, "mean_absolute_difference_as_percent_of_the_mean_size": 18.3, "mean_absolute_difference_in_changes_between_members_as_percent_of_their_mean_size": 6.6}, "PBEsol against r²SCAN": {"on_each_member's_sign": {"agree": 2, "disagree": 0, "too_close_to_tell": 1}, "on_each_pair's_order": {"agree": 3, "disagree": 0}, "mean_difference": 0.0267, "mean_absolute_difference_as_percent_of_the_mean_size": 4.7, "mean_absolute_difference_in_changes_between_members_as_percent_of_their_mean_size": 1.8}}}, {"quantity": "C 1s binding energy from the Fermi level, in eV", "methods_and_checks": ["Plane-wave PAW DFT in VASP 6.6.1, as the difference of total energies with and without a core hole, corrected on a surface for the hole's periodic images. Each functional takes the same structure, which r²SCAN+rVV10 in our DFT code relaxed, mostly from a learned potential's proposal. Each element's binding energies are tied to one measured line, so the functionals' agreement on their size shows little, and it's their changes between members that test them. The runs have a frozen core, and on our test molecules r²SCAN's 2p shifts of Al, Si, P and S were on average 6 to 7% larger than all-electron PySCF's, by up to 0.6 eV, and some metals' were off by as large a share or more. A small shift whose initial- and final-state parts nearly cancel can be off by a larger one. A member with unlike atoms of an element gives the sort that its note names. Unless the quantity names an element, that atom can be of another element from one member to the next, as the one that binds comes first. Outside metals each face has its own zero, its vacuum level, so a change of binding energy between faces includes that of their potentials, and spectra wouldn't show it as it stands. Members can differ in their site and coverage, and their own records have the known errors."], "members": [{"member": "bare Ru(0001)", "note": "1s of C in SiMe2(NMe2)2, bonded to 3 H and N; its sort is unchecked against measurements", "r²SCAN": 285.78, "RPBE": 285.69, "PBEsol": 285.61}, {"member": "Ru(0001), with a full layer of H in fcc hollows", "note": "1s of C in SiMe2(NMe2)2 (which has no bond to the surface), bonded to 3 H and N; its sort is unchecked against measurements", "r²SCAN": 285.26, "RPBE": 285.28, "PBEsol": 285.23}, {"member": "Ru(0001), with a quarter layer of O in hcp hollows (2×2)", "note": "1s of C in SiMe2(NMe2)2, bonded to 3 H and N; the mean of 2 at 285.63 and 2 at 285.19 in r²SCAN; its own record has a doubt; its sort is unchecked against measurements. With a hole in every cell the work function is under 2 eV, so the species probably draws too many electrons.", "r²SCAN": 285.41, "RPBE": 285.41, "PBEsol": 285.34}], "agreement": {"margin": 0.1, "all methods": {"on_each_member's_sign": {"agree": 3, "disagree": 0}, "on_each_pair's_order": {"agree": 3, "disagree": 0}}, "RPBE against r²SCAN": {"on_each_member's_sign": {"agree": 3, "disagree": 0}, "on_each_pair's_order": {"agree": 3, "disagree": 0}, "mean_difference": -0.0233, "mean_absolute_difference_as_percent_of_the_mean_size": 0.0, "mean_absolute_difference_in_changes_between_members_as_percent_of_their_mean_size": 21.2}, "PBEsol against r²SCAN": {"on_each_member's_sign": {"agree": 3, "disagree": 0}, "on_each_pair's_order": {"agree": 3, "disagree": 0}, "mean_difference": -0.09, "mean_absolute_difference_as_percent_of_the_mean_size": 0.0, "mean_absolute_difference_in_changes_between_members_as_percent_of_their_mean_size": 26.9}}}, {"quantity": "shift from free SiMe2(NMe2)2's C bonded to 3 H and N, in eV", "methods_and_checks": ["Plane-wave PAW DFT in VASP 6.6.1, as the difference of total energies with and without a core hole, corrected on a surface for the hole's periodic images. Each functional takes the same structure, which r²SCAN+rVV10 in our DFT code relaxed, mostly from a learned potential's proposal. Each element's binding energies are tied to one measured line, so the functionals' agreement on their size shows little, and it's their changes between members that test them. The runs have a frozen core, and on our test molecules r²SCAN's 2p shifts of Al, Si, P and S were on average 6 to 7% larger than all-electron PySCF's, by up to 0.6 eV, and some metals' were off by as large a share or more. A small shift whose initial- and final-state parts nearly cancel can be off by a larger one. A member with unlike atoms of an element gives the sort that its note names. Unless the quantity names an element, that atom can be of another element from one member to the next, as the one that binds comes first. Outside metals each face has its own zero, its vacuum level, so a change of binding energy between faces includes that of their potentials, and spectra wouldn't show it as it stands. Members can differ in their site and coverage, and their own records have the known errors."], "members": [{"member": "bare Ru(0001)", "note": "1s of C in SiMe2(NMe2)2, bonded to 3 H and N; counted from free SiMe2(NMe2)2's C bonded to 3 H and N; its sort is unchecked against measurements", "r²SCAN": -0.21, "RPBE": -0.4, "PBEsol": -0.23}, {"member": "Ru(0001), with a full layer of H in fcc hollows", "note": "1s of C in SiMe2(NMe2)2 (which has no bond to the surface), bonded to 3 H and N; counted from free SiMe2(NMe2)2's C bonded to 3 H and N; its sort is unchecked against measurements", "r²SCAN": -0.78, "RPBE": -0.84, "PBEsol": -0.76}, {"member": "Ru(0001), with a quarter layer of O in hcp hollows (2×2)", "note": "1s of C in SiMe2(NMe2)2, bonded to 3 H and N; the mean of 2 at -0.16 and 2 at -0.67 in r²SCAN; counted from free SiMe2(NMe2)2's C bonded to 3 H and N and free SiMe2(NMe2)2's C bonded to 3 H and N (the mean of 2 such atoms, at 291.07 eV in r²SCAN); its own record has a doubt; its sort is unchecked against measurements. With a hole in every cell the work function is under 2 eV, so the species probably draws too many electrons.", "r²SCAN": -0.42, "RPBE": -0.53, "PBEsol": -0.37}], "agreement": {"margin": 0.1, "all methods": {"on_each_member's_sign": {"agree": 3, "disagree": 0}, "on_each_pair's_order": {"agree": 3, "disagree": 0}}, "RPBE against r²SCAN": {"on_each_member's_sign": {"agree": 3, "disagree": 0}, "on_each_pair's_order": {"agree": 3, "disagree": 0}, "mean_difference": -0.12, "mean_absolute_difference_as_percent_of_the_mean_size": 25.5, "mean_absolute_difference_in_changes_between_members_as_percent_of_their_mean_size": 22.8}, "PBEsol against r²SCAN": {"on_each_member's_sign": {"agree": 3, "disagree": 0}, "on_each_pair's_order": {"agree": 3, "disagree": 0}, "mean_difference": 0.0167, "mean_absolute_difference_as_percent_of_the_mean_size": 6.4, "mean_absolute_difference_in_changes_between_members_as_percent_of_their_mean_size": 12.3}}}, {"quantity": "shift from free SiMe2(NMe2)2's C bonded to 3 H and Si, in eV", "methods_and_checks": ["Plane-wave PAW DFT in VASP 6.6.1, as the difference of total energies with and without a core hole, corrected on a surface for the hole's periodic images. Each functional takes the same structure, which r²SCAN+rVV10 in our DFT code relaxed, mostly from a learned potential's proposal. Each element's binding energies are tied to one measured line, so the functionals' agreement on their size shows little, and it's their changes between members that test them. The runs have a frozen core, and on our test molecules r²SCAN's 2p shifts of Al, Si, P and S were on average 6 to 7% larger than all-electron PySCF's, by up to 0.6 eV, and some metals' were off by as large a share or more. A small shift whose initial- and final-state parts nearly cancel can be off by a larger one. A member with unlike atoms of an element gives the sort that its note names. Unless the quantity names an element, that atom can be of another element from one member to the next, as the one that binds comes first. Outside metals each face has its own zero, its vacuum level, so a change of binding energy between faces includes that of their potentials, and spectra wouldn't show it as it stands. Members can differ in their site and coverage, and their own records have the known errors."], "members": [{"member": "bare Ru(0001)", "note": "1s of C in SiMe2(NMe2)2, bonded to 3 H and Si; counted from free SiMe2(NMe2)2's C bonded to 3 H and Si; its own record has a doubt; its sort is unchecked against measurements. With a hole in every cell the work function is under 2 eV, so the species probably draws too many electrons.", "r²SCAN": -0.02, "RPBE": -0.2, "PBEsol": -0.04}, {"member": "Ru(0001), with a full layer of H in fcc hollows", "note": "1s of C in SiMe2(NMe2)2 (which has no bond to the surface), bonded to 3 H and Si; counted from free SiMe2(NMe2)2's C bonded to 3 H and Si; its own record has a doubt; its sort is unchecked against measurements. With a hole in every cell the work function is under 2 eV, so the species probably draws too many electrons.", "r²SCAN": 0.09, "RPBE": -0.07, "PBEsol": 0.05}, {"member": "Ru(0001), with a quarter layer of O in hcp hollows (2×2)", "note": "1s of C in SiMe2(NMe2)2, bonded to 3 H and Si; counted from free SiMe2(NMe2)2's C bonded to 3 H and Si; its own record has a doubt; its sort is unchecked against measurements. With a hole in every cell the work function is under 2 eV, so the species probably draws too many electrons.", "r²SCAN": 0.6, "RPBE": 0.42, "PBEsol": 0.62}], "agreement": {"margin": 0.1, "all methods": {"on_each_member's_sign": {"agree": 1, "disagree": 0, "too_close_to_tell": 2}, "on_each_pair's_order": {"agree": 2, "disagree": 0, "too_close_to_tell": 1}}, "RPBE against r²SCAN": {"on_each_member's_sign": {"agree": 1, "disagree": 0, "too_close_to_tell": 2}, "on_each_pair's_order": {"agree": 3, "disagree": 0}, "mean_difference": -0.173, "mean_absolute_difference_as_percent_of_the_mean_size": 73.2, "mean_absolute_difference_in_changes_between_members_as_percent_of_their_mean_size": 3.2}, "PBEsol against r²SCAN": {"on_each_member's_sign": {"agree": 1, "disagree": 0, "too_close_to_tell": 2}, "on_each_pair's_order": {"agree": 2, "disagree": 0, "too_close_to_tell": 1}, "mean_difference": -0.0133, "mean_absolute_difference_as_percent_of_the_mean_size": 11.3, "mean_absolute_difference_in_changes_between_members_as_percent_of_their_mean_size": 9.7}}}, {"quantity": "shift from the substrate's own line, of a surface atom that the species has changed, in eV", "methods_and_checks": ["Plane-wave PAW DFT in VASP 6.6.1, as the difference of total energies with and without a core hole, corrected on a surface for the hole's periodic images. Each functional takes the same structure, which r²SCAN+rVV10 in our DFT code relaxed, mostly from a learned potential's proposal. Each element's binding energies are tied to one measured line, so the functionals' agreement on their size shows little, and it's their changes between members that test them. The runs have a frozen core, and on our test molecules r²SCAN's 2p shifts of Al, Si, P and S were on average 6 to 7% larger than all-electron PySCF's, by up to 0.6 eV, and some metals' were off by as large a share or more. A small shift whose initial- and final-state parts nearly cancel can be off by a larger one. A member with unlike atoms of an element gives the sort that its note names. Unless the quantity names an element, that atom can be of another element from one member to the next, as the one that binds comes first. Outside metals each face has its own zero, its vacuum level, so a change of binding energy between faces includes that of their potentials, and spectra wouldn't show it as it stands. Members can differ in their site and coverage, and their own records have the known errors."], "members": [{"member": "bare Ru(0001)", "note": "3d5/2 of surface Ru bonded to 9 Ru, and to N of the species; its sort is unchecked against measurements", "r²SCAN": -0.22, "RPBE": -0.21, "PBEsol": -0.18}, {"member": "Ru(0001), with a quarter layer of O in hcp hollows (2×2)", "note": "3d5/2 of surface Ru bonded to H and 9 Ru; its sort is unchecked against measurements", "r²SCAN": -0.44, "RPBE": -0.42, "PBEsol": -0.39}], "agreement": {"margin": 0.1, "all methods": {"on_each_member's_sign": {"agree": 2, "disagree": 0}, "on_each_pair's_order": {"agree": 1, "disagree": 0}}, "RPBE against r²SCAN": {"on_each_member's_sign": {"agree": 2, "disagree": 0}, "on_each_pair's_order": {"agree": 1, "disagree": 0}, "mean_difference": 0.015, "mean_absolute_difference_as_percent_of_the_mean_size": 4.5, "mean_absolute_difference_in_changes_between_members_as_percent_of_their_mean_size": 4.5}, "PBEsol against r²SCAN": {"on_each_member's_sign": {"agree": 2, "disagree": 0}, "on_each_pair's_order": {"agree": 1, "disagree": 0}, "mean_difference": 0.045, "mean_absolute_difference_as_percent_of_the_mean_size": 13.6, "mean_absolute_difference_in_changes_between_members_as_percent_of_their_mean_size": 4.5}}}]}